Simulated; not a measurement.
{"formula": "Y2Ni5Zn5", "space_group": "Pmmm", "property": "relaxed structure and formation energy", "method": {"name": "r²SCAN", "program": "dft", "known_error": "On alloys and other crystals with few anions or none in our tests, it missed measured formation enthalpies by 0.05 eV per atom and volumes by 1.5% on average. Its competing phases and elements may have used any of our builds. Put on one zero, their energies agreed within 0.13 meV per atom in nine of ten, but about one magnetic run in fifty ended in another state."}, "notes": ["A learned potential took the relaxation's first steps, and DFT finished it. No distortion of lower symmetry was looked for, except any that an order of spins or orbitals brings, so the crystal may be unstable against one.", "The hull is built from a list of measured and predicted phases of these elements, in the same method. Most of those were relaxed by a learned potential and then loosely by DFT, which in a few left the potential's cell as it was.", "In our tests the cohesive energies of 22 transition metals missed by 0.4 eV per atom on average, and a compound carries its elements' errors in proportion.", "The states at the Fermi level are averaged over about 0.1 eV.", "A label such as Y1 counts that element's sites, in the structure's order.", "The formation energy is relative to hcp Y (ferromagnetic in r²SCAN, unlike the real metal; the moments lower that metal by about 40 meV per Y atom), ferromagnetic fcc Ni and hcp Zn.", "Our list of phases has no other structure of this formula, so none was compared."], "structure": {"cell": {"a": 4.018, "b": 5.062, "c": 8.671}, "sites": [["Y", "1a", 0, 0, 0], ["Y", "1g", 0, 0.5, 0.5], ["Ni", "1d", 0.5, 0, 0.5], ["Ni", "2q", 0, 0, 0.3396], ["Ni", "2r", 0, 0.5, 0.1666], ["Zn", "1f", 0.5, 0.5, 0], ["Zn", "4v", 0.5, 0.2474, 0.2557]], "relaxed_in": "r²SCAN", "before_relaxation": {"source": "a guess, made by putting other elements into another crystal's structure, and relaxing or resizing it with learned potentials", "space_group": "Pmmm", "cell": {"a": 4.028, "b": 5.062, "c": 8.66}, "sites": [["Y", "1a", 0, 0, 0], ["Y", "1g", 0, 0.5, 0.5], ["Ni", "1d", 0.5, 0, 0.5], ["Ni", "2q", 0, 0, 0.3396], ["Ni", "2r", 0, 0.5, 0.1665], ["Zn", "1f", 0.5, 0.5, 0], ["Zn", "4v", 0.5, 0.2479, 0.256]]}}, "values": {"formation_energy_eV_per_atom": -0.395, "energy_above_hull_meV_per_atom": 1, "cohesive_energy_eV_per_atom": 3.63, "band_gap_eV": 0.0, "states_at_fermi_level_per_eV_per_atom": 0.51, "unenhanced_sommerfeld_coefficient_mJ_per_K2_per_mol_of_atoms": 1.21, "density_g_per_cm3": 7.51, "volume_Å3_per_atom": 14.7, "magnetic_order": "none", "dimensions_of_bonding": 3, "is_polar": false, "nearest_neighbours_Å": {"Ni–Ni": 2.44, "Ni–Zn": 2.46, "Y–Ni": 2.89}, "neighbours": {"Y1": "6 Ni (4 at 2.91 and 2 at 2.94 Å) and 12 Zn (4 at 3.23 and 8 at 3.24 Å)", "Y2": "10 Ni (6 at 2.89 and 4 at 3.23 Å) and 8 Zn at 3.19 Å", "Ni1": "4 Ni at 2.44 Å, 4 Zn at 2.46 Å and 4 Y at 3.23 Å [icosahedron]", "Ni2": "5 Ni (2 at 2.44, 1 at 2.78 and 2 at 2.94 Å), 4 Zn at 2.48 Å and 3 Y (2 at 2.89 and 1 at 2.94 Å)", "Ni3": "6 Zn (2 at 2.47 and 4 at 2.50 Å), 3 Ni (1 at 2.89 and 2 at 2.94 Å) and 3 Y (1 at 2.89 and 2 at 2.91 Å)", "Zn1": "4 Ni at 2.47 Å, 4 Zn at 2.56 Å and 4 Y at 3.23 Å [icosahedron]", "Zn2": "5 Ni (1 at 2.46, 2 at 2.48 and 2 at 2.50 Å), 3 Zn (1 at 2.51 and 2 at 2.56 Å) and 4 Y (2 at 3.19 and 2 at 3.24 Å) [icosahedron]"}, "lowest_mixture_of_other_formulas": [{"formula": "YNi3Zn2", "space_group": "Cmmm", "share_of_atoms": 0.5, "formation_energy_eV_per_atom": -0.386, "structure_is_by_analogy": true}, {"formula": "YNi2Zn3", "space_group": "P6/mmm", "share_of_atoms": 0.5, "formation_energy_eV_per_atom": -0.407, "structure_is_by_analogy": true}], "energy_above_that_mixture_meV_per_atom": 1}, "notes_on_the_results": {"notes": ["The relaxed crystal is itself among the listed phases, one built by analogy with a form of Dy₂Ni₅Zn₅.", "No lower state came from starting with parallel or opposed spins."]}, "run_times": {"relaxation_and_ground_state": ["The learned potential PET-OMat, first guess at the structure, which DFT may not use (12 atoms): 9 s on 4 vCPUs (AMD EPYC).", "r²SCAN single point, 10 runs (12 atoms): from 12 s (180 k-points, light settings) to 36 s (180 k-points, spin-polarised, light settings) on 4 vCPUs (AMD EPYC), summing to 3.6 min.", "r²SCAN single point, 3 runs (24 atoms, spin-polarised, light settings): from 28 s to 30 s (both of those: 112 k-points) on 16 vCPUs (AMD EPYC), summing to 88 s.", "r²SCAN relaxation (12 atoms, 210 k-points, 5 steps): 12 s on 16 vCPUs (AMD EPYC).", "r²SCAN single point with band energies (12 atoms, 252 k-points, bands at 236 k-points): 16 s on 16 vCPUs (AMD EPYC).", "Together these used 46 vCPU-minutes."]}}